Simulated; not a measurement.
{"formula": "Fe3V5O16", "space_group": "P2", "property": "electric field gradients and quadrupole couplings", "method": {"name": "r²SCAN+U (U = 2.5 eV on Fe and 1 eV on V)", "program": "dft", "known_error": "In our tests on 74 crystals, none a known magnet or with a U, 83 quadrupole couplings lay typically 10% from the measured ones, but small ones can be far off, and in four salts with nearly degenerate d orbitals Fe's Mössbauer splittings were mostly 1.6 to 3 times too large."}, "notes": ["The gradients are for atoms at rest. Vzz is the tensor's principal value of largest size. A coupling is the size of eQVzz/h, for the isotope's tabulated quadrupole moment Q (Stone, IAEA, INDC(NDS)-0833, 2021). A site's number counts its element's sites in the structure's order.", "The gradients are those of the magnetic state, whose order, uneven filling of the orbitals or slight distortion can give a site a gradient or an asymmetry that the structure's symmetry forbids. Where it makes a site's atoms differ, the largest is given. An NQR line leaves out the hyperfine field of that order, which would split it.", "The remaining notes are on the crystal's structure and ground state.", "r²SCAN+U can choose the wrong magnetic order, or give one to a crystal that really has none."], "caution": "Some of these results are doubtful; see the notes after them.", "structure": {"cell": {"a": 4.483, "b": 10.978, "c": 4.831, "beta": 90.35}, "sites": [["Fe", "1a", 0, 0, 0], ["Fe", "1b", 0, 0.3261, 0.5], ["Fe", "1c", 0.5, 0.7475, 0], ["V", "1a", 0, 0.5004, 0], ["V", "1b", 0, 0.8203, 0.5], ["V", "1c", 0.5, 0.252, 0], ["V", "1d", 0.5, 0.0745, 0.5], ["V", "1d", 0.5, 0.5738, 0.5], ["O", "2e", 0.2127, 0.8547, 0.8145], ["O", "2e", 0.2294, 0.4789, 0.3369], ["O", "2e", 0.2396, 0.3524, 0.8493], ["O", "2e", 0.2455, 0.9753, 0.3448], ["O", "2e", 0.2602, 0.7246, 0.3481], ["O", "2e", 0.2706, 0.5971, 0.8358], ["O", "2e", 0.2807, 0.2209, 0.3137], ["O", "2e", 0.2801, 0.1088, 0.8131]], "relaxed_in": "r²SCAN+U (U = 2.5 eV on Fe and 1 eV on V)", "starting_structure": "a calculated one from the Alexandria database"}, "values": {"sites": {"Fe1": {"Vzz_1e21_V_per_m2": -2.77, "asymmetry": 0.09}, "Fe2": {"Vzz_1e21_V_per_m2": -3.11, "asymmetry": 0.23}, "Fe3": {"Vzz_1e21_V_per_m2": -2.92, "asymmetry": 0.2}, "V1": {"Vzz_1e21_V_per_m2": -4.74, "asymmetry": 0.84, "Vzz_axis": "towards a neighbouring O", "isotope": "51V", "quadrupole_coupling_size_MHz": 5.96, "highest_NQR_line_MHz": 1.18}, "V2": {"Vzz_1e21_V_per_m2": -6.46, "asymmetry": 0.88, "Vzz_axis": "at 86° to its shortest bond (to O)", "isotope": "51V", "quadrupole_coupling_size_MHz": 8.12, "highest_NQR_line_MHz": 1.6}, "V3": {"Vzz_1e21_V_per_m2": -3.76, "asymmetry": 0.98, "isotope": "51V", "quadrupole_coupling_size_MHz": 4.72, "highest_NQR_line_MHz": 0.907}, "V4": {"Vzz_1e21_V_per_m2": 3.48, "asymmetry": 0.84, "Vzz_axis": "along b", "isotope": "51V", "quadrupole_coupling_size_MHz": 4.38, "highest_NQR_line_MHz": 0.868}, "V5": {"Vzz_1e21_V_per_m2": -4.48, "asymmetry": 0.75, "Vzz_axis": "towards a neighbouring O", "isotope": "51V", "quadrupole_coupling_size_MHz": 5.63, "highest_NQR_line_MHz": 1.13}, "O1": {"Vzz_1e21_V_per_m2": -5.12, "asymmetry": 0.77, "isotope": "17O", "quadrupole_coupling_size_MHz": 3.17, "highest_NQR_line_MHz": 0.871}, "O2": {"Vzz_1e21_V_per_m2": -3.3, "asymmetry": 0.62, "isotope": "17O", "quadrupole_coupling_size_MHz": 2.04, "highest_NQR_line_MHz": 0.574}, "O3": {"Vzz_1e21_V_per_m2": -3.37, "asymmetry": 0.59, "isotope": "17O", "quadrupole_coupling_size_MHz": 2.09, "highest_NQR_line_MHz": 0.591}, "O4": {"Vzz_1e21_V_per_m2": -2.94, "asymmetry": 0.73, "isotope": "17O", "quadrupole_coupling_size_MHz": 1.82, "highest_NQR_line_MHz": 0.503}, "O5": {"Vzz_1e21_V_per_m2": -3.53, "asymmetry": 0.75, "isotope": "17O", "quadrupole_coupling_size_MHz": 2.19, "highest_NQR_line_MHz": 0.602}, "O6": {"Vzz_1e21_V_per_m2": -3.6, "asymmetry": 0.58, "isotope": "17O", "quadrupole_coupling_size_MHz": 2.23, "highest_NQR_line_MHz": 0.631}, "O7": {"Vzz_1e21_V_per_m2": -4.18, "asymmetry": 0.93, "isotope": "17O", "quadrupole_coupling_size_MHz": 2.59, "highest_NQR_line_MHz": 0.693}, "O8": {"Vzz_1e21_V_per_m2": -4.65, "asymmetry": 0.73, "isotope": "17O", "quadrupole_coupling_size_MHz": 2.88, "highest_NQR_line_MHz": 0.797}}}, "ground_state": {"method": "r²SCAN+U", "program": "dft", "energy_above_hull_meV_per_atom": 34, "magnetic_order": "ferrimagnetic"}, "notes_on_the_results": {"notes": ["By Löwdin's projections, V1's d orbitals hold 3.17 electrons, and dxy + dx²−y² − (dxz + dyz)/2 − dz² is −0.27, with z along the axis of Vzz; V2's d orbitals hold 3.12 electrons, and dxy + dx²−y² − (dxz + dyz)/2 − dz² is −0.06, with z along the axis of Vzz; V5's d orbitals hold 3.18 electrons, and dxy + dx²−y² − (dxz + dyz)/2 − dz² is −0.25, with z along the axis of Vzz. These counts move charge from anions to cations, so they compare only between sites with like neighbours, and to about 0.03 electron. A positive imbalance makes Vzz more positive, but uneven p orbitals, which aren't counted, often outweigh it.", "At Fe1, Fe2, Fe3, O1, O2, O3, O4, O5, O6, O7 and O8, a coarser mesh of k-points may change the gradient by up to a quarter, or by 0.04 × 10²¹ V/m² where it is small.", "Where the asymmetry is near 1, Vzz's sign and axis say little.", "The remaining notes are on the crystal's structure and ground state.", "The electrons with a U may settle in several states, and this is the lowest that a search found in this cell.", "The crystal comes out as a metal with its U, which suits insulators: a U favours moments, and an order of charges or orbitals that would open a gap can be missed."]}, "run_times": {"this_property": ["r²SCAN+U single point with electric field gradients, 2 runs (24 atoms, spin-polarised): 2.6 min (360 k-points) and 4.0 min (784 k-points) on 16 vCPUs (AMD EPYC).", "r²SCAN+U single point (24 atoms, 400 k-points, spin-polarised): 2.5 min on 16 vCPUs (AMD EPYC).", "Together these used 2.4 vCPU-hours."]}}